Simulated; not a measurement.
{"formula": "Mg5In4Sn2", "space_group": "Pbam", "property": "Mössbauer parameters", "of": {"nucleus": "119Sn"}, "method": {"name": "r²SCAN", "program": "dft", "known_error": "In our tests its isomer shifts missed 27 measured ones by 0.12 mm/s on average, and its splittings were typically a quarter off, and too large for tin(II)."}, "notes": ["The parameters are for atoms at rest. Velocities are for the γ ray of 23.87 keV. The splitting has the sign of eQVzz, for the excited level's tabulated quadrupole moment Q of −132 mb (Stone, IAEA, INDC(NDS)-0833, 2021).", "The isomer shift is against CaSnO₃ or SnO₂, from the density at the nucleus by a straight line that is fitted to the measured shifts of 27 sites. How well it ranks similar crystals hasn't been tested.", "Spin–orbit coupling is left out, which can move the gradients at and beside In and Sn. In our tests it moved some heavy elements' by next to nothing, and Bi's in Bi₂Se₃ by over half."], "structure": {"cell": {"a": 7.077, "b": 17.01, "c": 4.378}, "sites": [["Mg", "2a", 0, 0, 0], ["Mg", "4g", 0.0996, 0.4133, 0], ["Mg", "4g", 0.1974, 0.1855, 0], ["In", "4h", 0.0984, 0.8776, 0.5], ["In", "4h", 0.1967, 0.5454, 0.5], ["Sn", "4h", 0.0191, 0.2938, 0.5]], "relaxed_in": "r²SCAN", "starting_structure": "a calculated one from the Alexandria database"}, "values": {"sites": {"Sn": {"isomer_shift_mm_per_s": 2.29, "quadrupole_splitting_mm_per_s": 0.91, "Vzz_1e21_V_per_m2": -10.9, "asymmetry": 0.23, "Vzz_axis": "along c"}}}, "ground_state": {"method": "r²SCAN", "program": "dft", "energy_above_hull_meV_per_atom": 87, "magnetic_order": "none"}, "notes_on_the_results": {"notes": ["At Sn, a coarser mesh of k-points changes the quadrupole splitting by 0.06 mm/s.", "By Löwdin's projections, Sn's valence shell holds 1.61 s and 3.33 p electrons, of which the p orbital along the axis of Vzz holds 1.34 electrons, and the two across it 0.99 each on average. These counts move charge from anions to cations, so they compare only between sites with like neighbours, and to about 0.03 electron. In our tests such counts followed large changes of a gradient, but not always those of about 10%. In a few test crystals an s electron was worth about +3.6 mm/s of shift, and a p electron −0.4."]}, "run_times": {"this_property": ["r²SCAN single point with electric field gradients, 2 runs (22 atoms): 34 s (160 k-points) and 51 s (360 k-points) on 16 vCPUs (Intel Xeon).", "r²SCAN single point (22 atoms, 160 k-points): 28 s on 16 vCPUs (Intel Xeon).", "Together these used 30 vCPU-minutes."]}}